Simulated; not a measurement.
{"material": "amorphous SiO₂/largely crystalline HfO₂ with an oxide layer of 75% Ta and 25% Be", "family": "dipole layers between amorphous silica and largely crystalline hafnia", "design": {"dopant": "Ta", "codopant": "Be", "share": 25}, "added_cations_1e14_per_cm2": {"Be": 1.81, "Ta": 5.44}, "method": "Learned potentials made this structure. NEP89 quenched the two films, and PET-MAD relaxed them, and then, with every mass set to 25 u, melted the middle of the stack at 5000 K, held it at 3200 K for 4.5 ps, cooled it to 1400 K in 9 ps and then to 100 K, and relaxed it. r²SCAN at 500 eV (PAW, Γ point, dipole correction) then relaxed it for up to 12 steps, towards 0.12 eV/Å. Atoms tagged 0 stayed where the potentials put them, and those tagged 2 moved as one body. The undoped stacks' and crystalline oxides' values were calculated beforehand in the DFT code, with the same PAW files. A threshold shift is the vacuum step of a blank, which is the same stack with a layer of HfO₂, less this stack's.", "check_against_measurements": "This method missed its check: for six elements, differences between mean shifts were 0.32 V off, where 0.25 was allowed and predicting no change gives 0.44. That supports a large change's direction, and not its size. The other quantities are unchecked. No measured shift was compared for Be.", "limits": "There is no silicon channel, gate metal or fixed charge, and the layer was put at the interface by hand. The potentials have no explicit long-range electrostatics. PET-MAD's energies favour large dipoles more than r²SCAN's do, so it probably exaggerates differences between layers. The slab's free faces can set its gap. The melt's height is fixed by an assumed volume for each oxide, which the added thickness mostly repeats.", "note": "This is one small glass. Its step scatters from glass to glass by 0.6 to 1.2 V, depending on the layer, so only the mean of many is a prediction. A state's shares are as the DFT code divides it among the atoms, and another division would give other shares.", "zero_of_the_shifts": "The blank only adds HfO₂ to HfO₂, which should shift nothing, yet its vacuum step lies 0.26 ± 0.05 V from that of the stack with no layer, for an unknown cause. So the zero of these shifts is unsure by about that much, and those from the blank were mostly more negative than the measured ones. This layer's mean shift is negative from the blank and positive from the stack with no layer, so the calculation doesn't show which way it moves a threshold.", "threshold_shift_of_all_cells_V": {"mean": -0.051, "standard_error": 0.069, "cells": 128, "mean_from_the_stack_with_no_layer": 0.214}, "r2SCAN": {"vacuum_step_hafnia_less_silica_eV": -1.083, "slab_gap_eV": 3.835, "highest_filled_state_shares": {"Si": 0.0, "O": 0.93, "Hf": 0.06, "Be": 0.0, "Ta": 0.0}, "lowest_empty_state_shares": {"Si": 0.0, "O": 0.34, "Hf": 0.13, "Be": 0.0, "Ta": 0.52}, "threshold_shift_V": -0.445, "largest_force_left_eV_per_angstrom": 0.091, "dopants": {"Be": {"effective_coordination_number": 3.41, "oxygen_bond_angstrom": 1.612, "share_of_its_oxygens_on_Si": 0.0, "share_of_its_oxygens_on_Hf": 1.0}, "Ta": {"effective_coordination_number": 4.77, "oxygen_bond_angstrom": 1.926, "share_of_its_oxygens_on_Si": 0.35, "share_of_its_oxygens_on_Hf": 0.58}}, "Si_O_Si_bridges": 43, "oxygens_on_one_Si": 10, "O_O_bonds": 0}, "structure_from_the_learned_potentials": {"cell_angstrom": [10.5, 10.5, 29.0], "elements": "Si O O O O O O O O O Si O Si O O Si Si Si O O O O Si O O O O O Si O O Si O O O Si Si O O O O O O O O Si O Si O O Si Si Si O Si Si Si Si O O Si O O Si O O O Si O O Si O O O Hf Hf Hf O O Hf Hf O O O O Hf O O O Hf O O Hf O O O Hf O O Hf Hf Hf O Hf O O O O Hf O Hf O O O Hf Hf O O O O Hf O Hf O Hf O O O O Hf O O O O O O O Hf O O O O Hf Hf O O O O O O O O O O Be Ta O Ta Ta O O Be O Ta O Ta O O Ta", "tags": "1011111110001011000010010010010011111100010010001011111110001100110001112112111111112222111212121212212112212222211121222121221212221121112112221111111111111111111111111", "positions_angstrom": [[6.558, 4.515, 11.627], [1.604, 3.578, 8.484], [8.829, 1.657, 9.622], [1.898, 0.633, 9.582], [7.691, 5.651, 11.959], [8.288, 9.62, 9.588], [7.63, 0.522, 11.668], [5.852, 4.881, 10.22], [5.859, 9.281, 10.364], [5.848, 6.997, 8.847], [1.526, 3.075, 6.951], [8.261, 9.441, 5.22], [8.398, 1.921, 11.181], [1.726, 1.472, 6.886], [9.957, 7.118, 11.794], [0.524, 8.348, 11.866], [8.939, 3.014, 5.866], [4.393, 4.19, 6.893], [9.164, 0.213, 7.343], [5.529, 4.785, 5.835], [2.126, 1.638, 11.934], [5.599, 0.946, 6.048], [9.341, 0.075, 5.725], [10.456, 9.685, 12.645], [7.541, 5.536, 7.404], [2.897, 3.779, 6.287], [3.77, 6.43, 13.717], [0.413, 10.182, 5.463], [8.28, 0.438, 8.663], [1.796, 7.844, 12.729], [4.138, 5.215, 8.126], [7.196, 8.347, 5.852], [1.155, 4.181, 10.931], [7.704, 8.301, 11.791], [0.772, 8.794, 10.32], [0.109, 0.04, 13.996], [1.805, 9.525, 9.308], [5.369, 4.526, 12.726], [1.435, 9.415, 7.703], [3.192, 10.084, 5.815], [8.231, 4.339, 5.163], [9.732, 2.332, 11.983], [5.116, 2.912, 7.589], [6.744, 0.899, 8.378], [8.348, 6.764, 9.652], [7.1, 5.345, 5.845], [7.702, 2.66, 6.89], [7.386, 6.855, 8.348], [4.291, 0.67, 10.534], [7.171, 6.848, 5.164], [2.372, 4.224, 9.824], [4.796, 5.805, 9.445], [2.913, 1.494, 10.531], [7.282, 3.087, 11.443], [4.546, 9.839, 9.645], [8.427, 6.929, 11.277], [7.346, 9.605, 10.918], [1.708, 10.411, 6.447], [7.702, 8.119, 7.382], [9.097, 1.572, 5.074], [4.033, 4.815, 13.62], [3.537, 9.129, 14.273], [4.488, 10.1, 8.044], [6.295, 1.896, 7.187], [3.242, 8.861, 9.766], [0.831, 9.696, 15.144], [5.653, 8.899, 5.87], [4.717, 10.113, 6.435], [10.487, 3.394, 6.377], [3.379, 2.984, 10.112], [2.774, 7.691, 14.025], [3.28, 5.609, 10.213], [4.717, 5.932, 23.925], [3.591, 5.491, 19.684], [5.208, 9.819, 18.694], [6.156, 9.436, 22.399], [7.799, 10.043, 15.806], [6.931, 5.482, 15.543], [6.451, 9.523, 20.295], [10.341, 1.752, 18.513], [0.881, 9.301, 17.072], [0.849, 9.031, 20.32], [3.546, 9.608, 19.991], [9.568, 10.269, 17.268], [2.275, 5.934, 23.874], [0.906, 2.435, 22.394], [9.968, 9.434, 23.925], [5.041, 0.685, 22.108], [1.079, 2.271, 20.235], [2.792, 1.007, 19.756], [4.504, 3.944, 17.555], [10.29, 7.685, 22.111], [5.076, 4.062, 19.482], [5.042, 7.684, 22.112], [8.834, 6.187, 19.889], [10.291, 4.185, 22.109], [10.424, 7.519, 19.448], [2.275, 2.435, 23.867], [4.44, 4.175, 15.073], [8.822, 4.183, 23.502], [6.159, 2.434, 22.404], [8.122, 4.329, 19.818], [9.968, 5.934, 23.925], [7.109, 7.566, 19.733], [1.922, 7.247, 15.388], [5.041, 4.183, 22.111], [2.317, 0.682, 21.912], [3.588, 2.927, 20.147], [0.907, 5.935, 22.399], [2.276, 9.438, 23.872], [3.569, 4.182, 23.5], [7.526, 2.437, 23.881], [7.569, 4.18, 21.918], [7.377, 6.979, 17.786], [1.937, 4.219, 19.697], [6.198, 3.698, 16.242], [7.569, 0.69, 21.918], [1.423, 0.363, 18.289], [7.568, 7.684, 21.917], [4.716, 9.434, 23.923], [3.569, 0.683, 23.497], [8.766, 8.71, 19.341], [6.156, 5.933, 22.401], [5.026, 7.755, 19.056], [3.57, 7.683, 23.501], [7.526, 9.438, 23.872], [9.681, 5.361, 15.961], [2.319, 4.186, 21.913], [1.954, 4.35, 15.745], [8.821, 7.684, 23.501], [9.97, 2.433, 23.922], [10.29, 0.684, 22.107], [10.429, 3.959, 13.898], [8.676, 0.954, 19.345], [4.717, 2.432, 23.926], [6.625, 2.537, 20.312], [2.682, 4.029, 13.132], [3.107, 7.616, 19.847], [7.526, 5.935, 23.874], [6.101, 10.338, 14.876], [6.302, 5.64, 20.27], [2.319, 7.684, 21.917], [0.906, 9.434, 22.397], [8.822, 0.684, 23.502], [4.144, 9.599, 16.883], [2.144, 2.861, 17.971], [5.05, 1.93, 16.043], [10.204, 2.462, 16.59], [10.211, 7.523, 17.233], [1.114, 6.059, 20.364], [9.105, 0.574, 14.554], [7.759, 2.829, 15.234], [1.93, 7.929, 18.276], [1.228, 5.329, 18.061], [8.503, 10.047, 18.541], [9.584, 2.594, 14.898], [7.051, 10.01, 17.658], [3.192, 2.99, 16.405], [8.211, 6.614, 16.23], [4.465, 1.119, 18.694], [2.762, 1.323, 15.561], [7.553, 1.194, 20.378], [9.766, 3.577, 19.131], [0.973, 5.837, 16.367], [6.947, 4.031, 18.158], [1.054, 3.133, 12.51], [0.665, 1.575, 13.969], [8.175, 8.211, 15.251], [4.281, 0.072, 15.382]]}, "structure_after_r2SCAN": {"cell_angstrom": [10.5, 10.5, 29.0], "elements": "Si O O O O O O O O O Si O Si O O Si Si Si O O O O Si O O O O O Si O O Si O O O Si Si O O O O O O O O Si O Si O O Si Si Si O Si Si Si Si O O Si O O Si O O O Si O O Si O O O Hf Hf Hf O O Hf Hf O O O O Hf O O O Hf O O Hf O O O Hf O O Hf Hf Hf O Hf O O O O Hf O Hf O O O Hf Hf O O O O Hf O Hf O Hf O O O O Hf O O O O O O O Hf O O O O Hf Hf O O O O O O O O O O Be Ta O Ta Ta O O Be O Ta O Ta O O Ta", "tags": "1011111110001011000010010010010011111100010010001011111110001100110001112112111111112222111212121212212112212222211121222121221212221121112112221111111111111111111111111", "positions_angstrom": [[6.561, 4.458, 11.604], [1.604, 3.578, 8.484], [8.84, 1.648, 9.612], [1.902, 0.538, 9.608], [7.668, 5.612, 11.95], [8.311, 9.607, 9.568], [7.644, 0.48, 11.655], [5.87, 4.847, 10.194], [5.896, 9.232, 10.346], [5.848, 6.997, 8.847], [1.526, 3.075, 6.951], [8.261, 9.441, 5.22], [8.413, 1.875, 11.174], [1.726, 1.472, 6.886], [9.975, 6.966, 11.757], [0.586, 8.151, 11.834], [8.939, 3.014, 5.866], [4.393, 4.19, 6.893], [9.164, 0.213, 7.343], [5.529, 4.785, 5.835], [2.157, 1.511, 11.946], [5.599, 0.946, 6.048], [9.341, 0.075, 5.725], [10.535, 9.484, 12.618], [7.541, 5.536, 7.404], [2.897, 3.779, 6.287], [3.78, 6.2, 13.819], [0.413, 10.182, 5.463], [8.28, 0.438, 8.663], [1.832, 7.589, 12.698], [4.138, 5.215, 8.126], [7.196, 8.347, 5.852], [1.174, 4.079, 10.974], [7.762, 8.263, 11.772], [0.836, 8.629, 10.294], [0.166, -0.2, 13.99], [1.83, 9.438, 9.301], [5.368, 4.413, 12.686], [1.435, 9.415, 7.703], [3.192, 10.084, 5.815], [8.231, 4.339, 5.163], [9.753, 2.232, 11.98], [5.116, 2.912, 7.589], [6.744, 0.899, 8.378], [8.354, 6.736, 9.639], [7.1, 5.345, 5.845], [7.702, 2.66, 6.89], [7.386, 6.855, 8.348], [4.305, 0.589, 10.55], [7.171, 6.848, 5.164], [2.372, 4.156, 9.855], [4.802, 5.779, 9.448], [2.924, 1.406, 10.537], [7.313, 3.049, 11.415], [4.575, 9.781, 9.635], [8.433, 6.866, 11.265], [7.38, 9.562, 10.902], [1.708, 10.411, 6.447], [7.702, 8.119, 7.382], [9.097, 1.572, 5.074], [4.069, 4.603, 13.654], [3.571, 8.882, 14.197], [4.488, 10.1, 8.044], [6.295, 1.896, 7.187], [3.284, 8.781, 9.722], [0.899, 9.476, 15.136], [5.653, 8.899, 5.87], [4.717, 10.113, 6.435], [10.487, 3.394, 6.377], [3.368, 2.893, 10.088], [2.768, 7.46, 14.036], [3.296, 5.533, 10.228], [4.825, 5.346, 23.906], [3.618, 4.934, 19.635], [5.275, 9.225, 18.626], [6.264, 8.849, 22.38], [7.882, 9.66, 15.806], [7.076, 5.066, 15.476], [6.493, 8.926, 20.268], [10.416, 1.165, 18.493], [1.001, 8.825, 16.983], [1.056, 8.314, 20.19], [3.595, 9.015, 19.9], [9.677, 9.802, 17.271], [2.384, 5.348, 23.855], [1.014, 1.848, 22.374], [10.076, 8.847, 23.906], [5.149, 0.098, 22.088], [1.186, 1.675, 20.198], [2.92, 0.444, 19.733], [4.583, 3.555, 17.532], [10.398, 7.098, 22.092], [5.133, 3.532, 19.452], [5.15, 7.096, 22.093], [8.891, 5.595, 19.874], [10.4, 3.598, 22.09], [10.445, 6.886, 19.376], [2.384, 1.848, 23.848], [4.544, 3.853, 15.032], [8.93, 3.596, 23.483], [6.267, 1.847, 22.384], [8.178, 3.733, 19.802], [10.076, 5.347, 23.906], [7.162, 6.993, 19.706], [1.894, 7.111, 15.406], [5.15, 3.596, 22.092], [2.425, 0.095, 21.892], [3.664, 2.38, 20.104], [1.015, 5.348, 22.38], [2.384, 8.851, 23.853], [3.678, 3.595, 23.48], [7.635, 1.85, 23.862], [7.678, 3.593, 21.899], [7.486, 6.477, 17.757], [1.98, 3.659, 19.683], [6.27, 3.332, 16.222], [7.677, 0.103, 21.899], [1.565, -0.165, 18.235], [7.676, 7.097, 21.898], [4.825, 8.846, 23.904], [3.678, 0.096, 23.478], [8.848, 8.146, 19.363], [6.264, 5.346, 22.382], [5.067, 7.173, 18.994], [3.679, 7.096, 23.481], [7.634, 8.851, 23.853], [9.863, 5.074, 15.97], [2.428, 3.599, 21.894], [2.128, 4.189, 15.848], [8.929, 7.097, 23.482], [10.078, 1.846, 23.903], [10.398, 0.097, 22.088], [10.485, 3.696, 13.986], [8.775, 0.358, 19.358], [4.825, 1.845, 23.906], [6.741, 1.963, 20.293], [2.708, 3.844, 13.17], [3.09, 7.04, 19.787], [7.635, 5.348, 23.855], [6.174, 9.965, 14.912], [6.363, 5.076, 20.262], [2.427, 7.097, 21.898], [1.014, 8.848, 22.378], [8.93, 0.097, 23.482], [4.126, 9.229, 16.83], [2.242, 2.434, 17.911], [5.11, 1.577, 16.047], [10.274, 2.029, 16.622], [10.21, 7.166, 17.234], [1.228, 5.519, 20.371], [9.165, 0.26, 14.573], [7.813, 2.43, 15.266], [1.991, 7.128, 18.039], [0.98, 4.746, 18.163], [8.596, 9.477, 18.533], [9.648, 2.283, 14.947], [7.151, 9.466, 17.656], [3.263, 2.675, 16.347], [8.324, 6.224, 16.175], [4.626, 0.555, 18.748], [2.848, 1.047, 15.432], [7.652, 0.625, 20.366], [9.81, 2.937, 19.19], [1.112, 5.606, 16.578], [7.017, 3.514, 18.139], [1.07, 2.983, 12.533], [0.686, 1.341, 13.933], [8.253, 7.848, 15.221], [4.344, -0.251, 15.355]]}, "run_times": ["melt and quench of 2 cells with the learned potential PET-MAD, 64 runs (169 atoms): 2,091 to 5,476 s each on 4 vCPUs (AMD EPYC, Intel Xeon).", "r²SCAN relaxation, 128 runs (169 atoms): 141 to 1,250 s each on 16 vCPUs (AMD EPYC, Intel Xeon).", "HSE06 single point, 4 runs (169 atoms): 439 to 1,078 s each on 16 vCPUs (AMD EPYC, Intel Xeon)."]}